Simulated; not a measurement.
{"formula": "VNi9Si2", "space_group": "P4/mmm", "property": "optical response and colour of a metal", "method": {"name": "r²SCAN", "program": "dft", "known_error": "In our tests on 21 metals, its reflectance near 633 nm missed the measured one by 4 percentage points in the median, but by 19 to 28 in copper, TiN and AuAl₂, and in an earlier test by 38 in VN."}, "notes": ["The spectrum is that of independent particles, without local fields or spin–orbit coupling. The free electrons' damping isn't calculated, but taken as 0.1 eV. The transitions between bands are smeared by 0.1 eV, and their lifetimes, which would smooth peaks and dips, are left out.", "A reflectance is a flat surface's at normal incidence, and the colour is that of its mirror reflection in daylight. They and ε are means over polarisations. The film is free-standing and has that mean ε, and the sunlight is AM1.5G. The sphere is far smaller than the wavelength, and a value for a range is a mean over photon energy.", "These are the figures of the magnetic order that is given, and can change much with that order. The plasma energy and colour can be far off if the moments are false.", "The lowest plasmon is taken as the first energy at which ε₁ rises through zero with an ε₂ under 2, or under 5 if that zero is sharp. The strongest peak of energy loss can lie far higher. Over 8 eV ε₁ often grazes zero, so the plasmon can be many eV wide, and another zero could have counted. Its energy hasn't been tested against measurement."], "caution": "The crystal's structure or ground state is in some doubt; see the notes after the results.", "values": {"unscreened_plasma_energy_of_free_electrons_eV": 2.07, "least_unscreened_plasma_energy_over_polarisations_eV": 1.3, "polarisation_of_plasmon_and_onset": "across c", "lowest_plasmon_eV": 19.48, "interband_onset_eV": null, "reflectance_percent": {"450 nm": 62, "550 nm": 67, "633 nm": 68, "650 nm": 68}, "permittivity_at_633_nm": {"ε1": -10, "ε2": 35}, "interband_ε2": {"0.5 eV": 44, "0.75 eV": 64, "1 eV": 59, "1.25 eV": 62, "1.5 eV": 54, "2 eV": 34, "3 eV": 13, "5 eV": 7.4}, "plasmonic_quality_−ε1/ε2_at_633_nm": 0.29, "colour_CIELAB": {"L*": 86, "a*": -2, "b*": 4, "C*": 4}, "sunlight_absorbed_by_an_opaque_piece_percent": 34, "daylight_through_a_10_nm_film_percent": 14, "width_of_hyperbolic_range_eV": 0.0, "absorption_of_a_small_sphere_in_water_um2_per_um3": {"400 to 700 nm": 12, "700 to 1350 nm": 2.5}, "mean_interband_ε2_from_800_to_2500_nm": 58}, "structure": {"cell": {"a": 3.485, "c": 10.432}, "sites": [["V", "1a", 0, 0, 0], ["Ni", "1c", 0.5, 0.5, 0], ["Ni", "2e", 0, 0.5, 0.5], ["Ni", "2h", 0.5, 0.5, 0.3344], ["Ni", "4i", 0, 0.5, 0.1682], ["Si", "2g", 0, 0, 0.3366]], "relaxed_in": "r²SCAN", "starting_structure": "a calculated one from the Alexandria database"}, "ground_state": {"method": "r²SCAN", "program": "dft", "energy_above_hull_meV_per_atom": 8, "magnetic_order": "ferromagnetic", "kind_of_order_is_decided_in_this_method": false}, "notes_on_the_results": {"notes": ["The free electrons' plasma energy is 2.07 eV (2.4 across c and 1.3 along c). The plasmon is given for light polarised across c, where the crystal conducts best. That polarisation's ε₁ first rises through zero at 0.26 eV, but with an ε₂ of 67 that is too damped to count as a plasmon. The lowest zero that is sharp, or has little loss, is the plasmon at 19.48 eV.", "Up to 8 eV, the mean ε₂ of the transitions between bands has local peaks of 61 at 1.2 eV and 7.8 at 6.5 eV. For light polarised across c, the ε₂ of the transitions between bands is already over 1 at 0.3 eV, the lowest energy that is looked at, so no onset is given. A clear window, in which it stays under 1 just above the plasmon, is looked for only where the plasmon lies under 5 eV.", "At 633 nm, depending on the polarisation, it reflects 70% across c and 63% along c, a contrast of 6 points by the unrounded values.", "The absorption of a small sphere of it in water has no strong, clear peak between 0.5 and 5 eV, but rises to 67 μm² per μm³ by 5 eV. The sphere's plasmon needs ε₁ near −3.5 and a small ε₂.", "From 5.86 eV to 6.53 eV, ε₁ is negative for one polarisation and positive for another, and that is the widest of several such stretches. But to count as hyperbolic it has to be larger in size than ε₂ in both, and no such range is 0.05 eV wide. Within that stretch it comes nearest at 6.15 eV, where ε is 0.58 + 7.0i across c and −0.70 + 7.9i along c.", "The remaining notes are on the crystal's structure and ground state.", "The magnetic order is undecided, since the lowest states are too close to rank with confidence. DFT often gives a metal weak moments that the real one lacks, so this one's may not be real."]}, "run_times": {"this_property": ["r²SCAN single point with independent-particle optics (12 atoms, 768 k-points, 192-point k-mesh for the optics, 188 bands, k·p interpolation between the k-points, spin-polarised): 2.2 min on 16 vCPUs (Intel Xeon)."]}}